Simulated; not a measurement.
{"formula": "GdY3Au4", "space_group": "Pm", "property": "Mössbauer parameters", "of": {"nucleus": "197Au"}, "method": {"name": "r²SCAN", "program": "dft", "known_error": "Those of linear gold(I) were 11 to 38% too small, and those of square-planar gold(III) up to 1.9 mm/s off, most of all where the measured one is near zero. These runs use the DFT code's usual PAW data, as the ground state did."}, "notes": ["The hyperfine field rests on the calculated magnetic order, leaves out its orbital and dipolar parts, which can be as large, and isn't given as a value. It has hardly been tested at this nucleus, and may be several times off.", "Spin–orbit coupling is left out, which can move the gradients at and beside Gd and Au. In our tests it moved some heavy elements' by next to nothing, and Bi's in Bi₂Se₃ by over half.", "The gradients are those of the magnetic state, whose order, uneven filling of the orbitals or slight distortion can give a site a gradient or an asymmetry that the structure's symmetry forbids.", "Where the asymmetry is near 1, the signs and Vzz's axis say little.", "The line was fitted to shifts from −1.47 to +2.45 mm/s, so one outside that range may be further off.", "The remaining notes are on the crystal's structure and ground state.", "r²SCAN can choose the wrong magnetic order in a metal."], "structure": {"cell": {"a": 5.662, "b": 4.703, "c": 7.205, "beta": 90.51}, "sites": [["Gd", "1a", 0, 0, 0], ["Y", "1a", 0.2004, 0, 0.4986], ["Y", "1b", 0.4984, 0.5, 0.1271], ["Y", "1b", 0.6994, 0.5, 0.6253], ["Au", "1a", 0.5047, 0, 0.853], ["Au", "1a", 0.693, 0, 0.3532], ["Au", "1b", 0.0047, 0.5, 0.2763], ["Au", "1b", 0.1962, 0.5, 0.7693]], "relaxed_in": "r²SCAN", "starting_structure": "a guess, made by putting other elements into another crystal's structure, and relaxing or resizing it with learned potentials"}, "values": {"sites": {"Au1": {"isomer_shift_mm_per_s": null, "quadrupole_splitting_mm_per_s": -2.19, "Vzz_1e21_V_per_m2": -19.2, "asymmetry": 0.69, "Vzz_axis": "along b", "contact_hyperfine_field_T": null}, "Au2": {"isomer_shift_mm_per_s": null, "quadrupole_splitting_mm_per_s": 2.07, "Vzz_1e21_V_per_m2": 17.5, "asymmetry": 0.86, "Vzz_axis": "at 89° to its shortest bond (to Y)", "contact_hyperfine_field_T": null}, "Au3": {"isomer_shift_mm_per_s": null, "quadrupole_splitting_mm_per_s": 2.09, "Vzz_1e21_V_per_m2": 19.1, "asymmetry": 0.44, "Vzz_axis": "at 87° to its shortest bond (to Au)", "contact_hyperfine_field_T": null}, "Au4": {"isomer_shift_mm_per_s": null, "quadrupole_splitting_mm_per_s": 2.09, "Vzz_1e21_V_per_m2": 18.8, "asymmetry": 0.56, "Vzz_axis": "at 79° to its shortest bond (to Y)", "contact_hyperfine_field_T": null}}}, "ground_state": {"method": "r²SCAN", "program": "dft", "energy_above_hull_meV_per_atom": 10, "magnetic_order": "antiferromagnetic"}, "notes_on_the_results": {"notes": ["The parameters are for atoms at rest. Velocities are for the γ ray of 77.3 keV. The splitting has the sign of eQVzz, for the ground level's tabulated quadrupole moment Q of +547 mb (Stone, IAEA, INDC(NDS)-0833, 2021). A site's number counts its element's sites in the structure's order.", "At Au1 the isomer shift comes out as +6.54 mm/s.", "At Au1 the calculation gives a contact hyperfine field of size 31.5 T.", "At Au2 the isomer shift comes out as +6.47 mm/s.", "At Au2 the calculation gives a contact hyperfine field of size 6.4 T.", "At Au3 the isomer shift comes out as +6.53 mm/s.", "At Au3 the calculation gives a contact hyperfine field of zero.", "At Au4 the isomer shift comes out as +6.55 mm/s.", "At Au4 the calculation gives a contact hyperfine field of zero.", "By Löwdin's projections in the DFT code, Au1's d orbitals hold 9.57 electrons, and dxy + dx²−y² − (dxz + dyz)/2 − dz² is 0.00, with z along the axis of Vzz; Au3's d orbitals hold 9.57 electrons, and dxy + dx²−y² − (dxz + dyz)/2 − dz² is −0.02, with z along the axis of Vzz; Au4's d orbitals hold 9.57 electrons, and dxy + dx²−y² − (dxz + dyz)/2 − dz² is −0.02, with z along the axis of Vzz. These counts move charge from anions to cations, so they compare only between sites with like neighbours, and to about 0.03 electron. A positive imbalance makes Vzz more positive, but uneven p orbitals, which aren't counted, often outweigh it.", "The isomer shift is against a source in Pt, from the density at the nucleus by a straight line that is fitted to the measured shifts of 12 sites. It misses those by nearly a fifth of their range, so the shift isn't given as a value."]}, "run_times": {"this_property": ["r²SCAN single point with electric field gradients (16 atoms, 480 k-points, spin-polarised): 7.2 min on 16 vCPUs (Intel Xeon).", "r²SCAN single point with electric field gradients on a coarser k-mesh as a check (16 atoms, 252 k-points, spin-polarised): 3.0 min on 16 vCPUs (Intel Xeon).", "r²SCAN single point (16 atoms, 240 k-points, spin-polarised): 5.8 min on 16 vCPUs (Intel Xeon).", "Together these used 4.3 vCPU-hours."]}}